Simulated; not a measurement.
{"conductor": "CoSi2 (fluorite)", "boundary": "Σ3 (112)[1-10] symmetric tilt boundary", "disorientation_deg": 60.0, "guest": "Cu in place of Si", "series": ["The resistance that guests add to the Σ3 (112)[1-10] symmetric tilt boundary of CoSi2 (fluorite)", "The resistance that Cu adds to conductors' grain boundaries"], "method": "Landauer transmission at zero bias between two semi-infinite perfect crystals, from plane-wave PAW DFT in our DFT code, in r²SCAN, PBEsol and LAK (the meta-GGA of Lebeda, Aschebrock and Kümmel), all on one structure. The junction's potential comes from a slab of 135 atoms, with about 15 Å or more of each crystal, k-points that span 38 Å or more, a Gaussian smearing of 0.1 eV and no search for lower electronic states. Each crystal's potential comes from a bulk run of its own. The plane waves fade out smoothly around 510 eV in r²SCAN, 390 eV in PBEsol and 570 eV in LAK. The conductance per area, G, is averaged over the electrons' energies at 300 K, with the atoms at rest, and is summed over 652 inequivalent k-points in r²SCAN, which the program refined. With G₁ and G₂ the perfect crystals' ballistic conductances, the specific resistance is 1/G − (1/G₁ + 1/G₂)/2, a formula that takes the arriving electrons' directions to be randomised. 1 fΩ m² is 10⁻¹⁵ Ω m². Those sizes and methods are of the cell with 2.89 guests per nm². The clean boundary has the same cutoffs, in its own repeat.", "structure_found_by": "The clean boundary is flat, ordered and at 0 K. 869 trials on interatomic potentials, ranked by the learned potential PET-MAD, proposed its forms, at the crystal's own composition. r²SCAN relaxed the best in a periodic bicrystal, whose boundaries are about 12 Å apart, and this is the lowest that ended soundly, or the simplest that ties with it. It was then set between two perfect crystals at r²SCAN's lattice, which were held at the offset of that bicrystal's grains, and r²SCAN relaxed the 19 Å between them again, in a slab with about 7 Å or more of each. At 0.96 guests per nm², a learned potential proposed the guest's sites, r²SCAN relaxed 6 of them, and the lowest sound one was taken. Each denser cell starts from that site in a smaller repeat, with no new search, so it needn't be the lowest form at its coverage, and whether it would form wasn't calculated. Every cell was relaxed as a bicrystal with guests at one of its two boundaries, whose grains could part and slide, and then between perfect crystals as the clean one was. The guests are an ordered array, and not a random one. The dilute guest had no moment over 0.1 μB, so no cell has spin.", "tests": "On 15 ordered grain boundaries in 11 conductors, 25 Å of each crystal in the slab changed the resistance by at most 0.5%. Relaxing a region about 10 Å thicker around each of those boundaries changed its resistance by at most 2%. As a second code, SIESTA with TBtrans repeated 200 of our smaller ordered boundaries in PBEsol, on the same structures and by the same formula. Of those, 95 had a guest, and 183 were drawn at random. It gave no result on 2 more. Our DFT code's whole resistance differed from SIESTA's by a median 1.3%, and by at most 20%. In seven null tests, in which the guest was the host's own atom in a shaken supercell, the resistance came within 1.5% of the clean boundary's, and our margin for a real change is twice that. Without the refined run, what the guests add in the main method moved by a median 0.2% of the clean boundary's resistance, and by at most 3%, in 51 cells of 19 cases. A null test at copper's coherent twin was then 3.6% off, so without that run the margin is 7% at a boundary that reflects under a tenth.", "lab_check": "We found no usable measurement of what a known amount of an impurity adds to a boundary's resistance. On elemental metals' clean boundaries this method missed its lab check, as in earlier studies, since real polycrystals resisted up to several times as much.", "the_dilute_site": {"about": "In r²SCAN, PBEsol and RPBE, on r²SCAN's structures, scaled to each method's lattice, at a fixed length and at 0 K. A negative energy favours the boundary over the guest's lowest such site in the bulk. In 20 tests, twice the area moved such an energy by about 0.04 eV on average (3 to 6% of the mean size), and by 0.2 eV at most. The lab check above isn't of these energies.", "sort": "in place of Si", "distance_from_the_boundary's_plane_A": 1.16, "segregation_energy_eV": {"r²SCAN": -1.2, "PBEsol": -1.13, "RPBE": -1.06}}, "by_coverage": [{"guests_per_nm2": 0.96, "guests'_spacing_along_their_rows_and_between_those_A": [9.2, 11.3], "doubts": ["Some of these results are doubtful; see the notes after them."], "results": {"r²SCAN": {"specific_resistance_fOhm_m2": 1.76, "conductance_per_fOhm_m2": 0.3344, "perfect_crystal's_ballistic_conductance_per_fOhm_m2": 0.811, "percent_of_channels_reflected": 58.8, "program's_estimate_of_the_k_sum's_error_in_the_conductance_percent": 0.7}, "PBEsol": {"specific_resistance_fOhm_m2": 1.65, "conductance_per_fOhm_m2": 0.348, "perfect_crystal's_ballistic_conductance_per_fOhm_m2": 0.817, "percent_of_channels_reflected": 57.4, "program's_estimate_of_the_k_sum's_error_in_the_conductance_percent": 0.8}, "LAK": {"specific_resistance_fOhm_m2": 1.86, "conductance_per_fOhm_m2": 0.3225, "perfect_crystal's_ballistic_conductance_per_fOhm_m2": 0.806, "percent_of_channels_reflected": 60.0, "program's_estimate_of_the_k_sum's_error_in_the_conductance_percent": 0.8}}, "clean_boundary's_specific_resistance_fOhm_m2": {"r²SCAN": 1.71, "PBEsol": 1.6, "LAK": 1.8}, "added_resistance_fOhm_m2": {"r²SCAN": 0.05, "PBEsol": 0.05, "LAK": 0.06}, "added_as_percent_of_the_clean": {"r²SCAN": 3, "PBEsol": 3, "LAK": 3}, "agreement": "The change is within our margin of 3% in some of the methods.", "in_r²SCAN": {"guest's_neighbours_within_1.25_times_its_shortest_bonds_A": {"Si": [2.36, 2.44, 2.44, 2.62, 2.62, 2.74], "Co": [2.43, 2.47, 2.56, 2.56, 2.66]}, "widening_over_the_clean_boundary_A": -0.02, "grains'_slide_from_the_start_A": 0.08, "largest_change_in_a_distance_under_3.5_A_from_the_start_A": 0.07, "guest's_Bader_charge_e": 0.01}, "notes_on_the_results": {"doubts": ["In r²SCAN and PBEsol and LAK this cell or the clean one lacks the second, refined self-consistent run, so their difference is less sure."]}}, {"guests_per_nm2": 2.89, "guests'_spacing_along_their_rows_and_between_those_A": [3.8, 9.2], "doubts": ["Some of these results are doubtful; see the notes after them."], "results": {"r²SCAN": {"specific_resistance_fOhm_m2": 1.7, "conductance_per_fOhm_m2": 0.3407, "perfect_crystal's_ballistic_conductance_per_fOhm_m2": 0.812, "percent_of_channels_reflected": 58.0, "program's_estimate_of_the_k_sum's_error_in_the_conductance_percent": 0.7}, "PBEsol": {"specific_resistance_fOhm_m2": 1.62, "conductance_per_fOhm_m2": 0.3517, "perfect_crystal's_ballistic_conductance_per_fOhm_m2": 0.818, "percent_of_channels_reflected": 57.0, "program's_estimate_of_the_k_sum's_error_in_the_conductance_percent": 0.8}, "LAK": {"specific_resistance_fOhm_m2": 1.8, "conductance_per_fOhm_m2": 0.3288, "perfect_crystal's_ballistic_conductance_per_fOhm_m2": 0.807, "percent_of_channels_reflected": 59.3, "program's_estimate_of_the_k_sum's_error_in_the_conductance_percent": 0.7}}, "clean_boundary's_specific_resistance_fOhm_m2": {"r²SCAN": 1.71, "PBEsol": 1.6, "LAK": 1.8}, "added_resistance_fOhm_m2": {"r²SCAN": -0.01, "PBEsol": 0.02, "LAK": 0.0}, "added_as_percent_of_the_clean": {"r²SCAN": 0, "PBEsol": 1, "LAK": 0}, "agreement": "The change is within our margin of 3% in every method.", "in_r²SCAN": {"guest's_neighbours_within_1.25_times_its_shortest_bonds_A": {"Si": [2.4, 2.42, 2.42, 2.59, 2.59, 2.81], "Co": [2.43, 2.49, 2.57, 2.57, 2.57]}, "widening_over_the_clean_boundary_A": -0.06, "grains'_slide_from_the_start_A": 0.28, "largest_change_in_a_distance_under_3.5_A_from_the_start_A": 0.22, "guest's_Bader_charge_e": -0.03}, "notes_on_the_results": {"doubts": ["In r²SCAN and PBEsol and LAK this cell or the clean one lacks the second, refined self-consistent run, so their difference is less sure."]}}], "the_boundary": {"about": "In r²SCAN, for the clean boundary in the periodic bicrystal. A bond joins unlike atoms within 2.88 Å. An atom is disturbed if its neighbours lie, as a root mean square, over a tenth of the shortest bond from their places in either grain.", "lattice_constants_A": [5.316, 5.316, 5.316], "energy_J_m2": 0.712, "excess_volume_A3_per_A2": 0.14, "repeat's_area_A2": 34.6, "the_boundary's_plane_is": "no mirror or glide plane", "disturbed_atoms_per_nm2": 43.3, "net_bonds_missing_per_nm2": 2.9, "shortest_distances_A": {"bicrystal": {"Co–Co": 2.41, "Co–Si": 2.22, "Si–Si": 2.42}, "bulk": {"Co–Co": 3.76, "Co–Si": 2.3, "Si–Si": 2.66}}}, "structure_at_2.89_guests_per_nm2": {"guest's_place_among_the_atoms_between_counted_from_0": 23, "repeat_in_the_plane_A": [[3.7587, 0.0, 0.0], [0.0, 9.2068, 0.0]], "lower_crystal": {"fills_the_heights_below_A": 2.687, "vectors_A": [[-3.7587, 0.0, 0.0], [0.0, -9.2068, 0.0], [1.8793, -3.0689, 1.085]], "atoms_A": [["Co", 2.82, -1.201, -0.025], ["Si", 2.82, -0.433, 2.145], ["Si", 2.82, 1.101, 6.485]]}, "atoms_between_A": [["Si", 0.94, 1.088, 3.209], ["Si", 0.94, 5.694, 3.241], ["Co", 0.94, 7.997, 3.232], ["Si", 2.82, 7.226, 4.321], ["Si", 2.82, 2.623, 4.312], ["Co", 2.82, 4.92, 4.316], ["Si", 0.94, 4.152, 5.393], ["Si", 0.94, 8.741, 5.414], ["Co", 0.94, 1.837, 5.377], ["Si", 2.82, 1.075, 6.461], ["Si", 2.82, 5.675, 6.487], ["Co", 2.82, 7.969, 6.511], ["Si", 0.94, 2.635, 7.527], ["Co", 0.94, 4.936, 7.574], ["Si", 0.94, 7.24, 7.631], ["Co", 2.82, 1.852, 8.575], ["Si", 2.82, 8.778, 8.649], ["Si", 2.82, 4.132, 8.68], ["Si", 0.94, 1.182, 9.677], ["Si", 0.94, 5.648, 9.722], ["Co", 0.94, 8.06, 9.865], ["Si", 2.82, 7.149, 10.685], ["Co", 2.82, 4.944, 10.831], ["Cu", 2.82, 2.451, 10.927], ["Si", 0.941, 3.745, 11.738], ["Co", 0.94, 1.057, 11.988], ["Si", 0.94, 8.054, 12.121], ["Si", 2.82, 6.215, 13.005], ["Co", 2.82, 3.913, 13.038], ["Si", 2.82, 1.58, 13.158], ["Co", 0.941, 7.022, 14.072], ["Si", 0.941, 4.694, 14.172], ["Si", 0.94, 0.157, 14.196], ["Si", 2.82, 3.183, 15.207], ["Si", 2.82, 7.766, 15.232], ["Co", 2.82, 0.863, 15.295], ["Si", 0.941, 6.253, 16.282], ["Co", 0.941, 3.942, 16.324], ["Si", 0.941, 1.644, 16.365], ["Co", 2.82, 6.994, 17.391], ["Si", 2.82, 4.699, 17.41], ["Si", 2.82, 0.093, 17.441], ["Si", 0.941, 7.765, 18.484], ["Si", 0.941, 3.173, 18.503], ["Co", 0.941, 0.862, 18.522], ["Si", 2.82, 1.648, 19.585], ["Si", 2.82, 6.249, 19.58], ["Co", 2.82, 3.947, 19.585], ["Si", 0.941, 4.716, 20.661], ["Si", 0.941, 0.11, 20.688], ["Co", 0.941, 7.019, 20.666]], "upper_crystal": {"fills_the_heights_above_A": 21.212, "vectors_A": [[3.7587, 0.0, 0.0], [0.0, 9.2068, 0.0], [-1.8793, 3.0689, 1.085]], "atoms_A": [["Co", 0.941, 10.094, 11.989], ["Si", 0.941, 9.327, 14.159], ["Si", 0.941, 7.792, 18.5]]}}, "run_times": ["r²SCAN relaxation between two leads, in our DFT code (87 atoms): 24 s on one H200.", "r²SCAN relaxation of a bicrystal and its third vector, in our DFT code (198 atoms): 204 s on 32 vCPUs (AMD EPYC).", "r²SCAN relaxation of a bicrystal and its third vector, in our DFT code (198 atoms): 11 s on one H100.", "r²SCAN relaxation between two leads, in our DFT code, 2 runs (87 to 261 atoms): 99 to 604 s each on 32 vCPUs (AMD EPYC, AMD EPYC 9755).", "r²SCAN transmission in our DFT code, 3 runs (135 to 405 atoms): 70 to 377 s each on one H100.", "PBEsol transmission in our DFT code, 2 runs (135 to 405 atoms): 94 to 317 s each on one H100.", "LAK transmission in our DFT code, 3 runs (135 to 405 atoms): 63 to 474 s each on one H100.", "PBEsol transmission in our DFT code (135 atoms): 467 s on 32 vCPUs (AMD EPYC).", "r²SCAN relaxation of a bicrystal and its third vector, in our DFT code, 2 runs (66 atoms): 37 to 161 s each on 16 vCPUs (AMD EPYC)."]}